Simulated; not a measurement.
{"formula": "TlBa2YS5", "space_group": "Cmc2_1", "property": "relaxed structure and formation energy", "method": {"name": "r²SCAN+rVV10", "program": "dft"}, "notes": ["A learned potential took the relaxation's first steps, and DFT finished it. No distortion of lower symmetry was looked for, except any that an order of spins or orbitals brings, so the crystal may be unstable against one.", "The values with spin–orbit coupling rest on a further run, with no atom moved. All the others leave it out.", "The hull is built from a list of measured and predicted phases of these elements, in the same method. Most of those were relaxed by a learned potential and then loosely by DFT, which in a few left the potential's cell as it was.", "In our tests the cohesive energies of 22 transition metals missed by 0.4 eV per atom on average, and a compound carries its elements' errors in proportion.", "Without spin–orbit coupling, which lowers free atoms of Tl, Pb, Bi and Po, the cohesive energy is too high.", "A label such as Ba1 counts that element's sites, in the structure's order.", "Our list of phases has no other structure of this formula, so none was compared.", "Without spin–orbit coupling, a narrow gap in r²SCAN+rVV10 of a compound of Sb, Te, Hg or Tl can be too wide as well as too narrow."], "structure": {"cell": {"a": 4.129, "b": 17.975, "c": 12.907}, "sites": [["Tl", "4a", 0, 0.038, 0], ["Ba", "4a", 0, 0.3625, 0.1357], ["Ba", "4a", 0, 0.3829, 0.7605], ["Y", "4a", 0, 0.2884, 0.4319], ["S", "4a", 0, 0.0074, 0.6787], ["S", "4a", 0, 0.1413, 0.4454], ["S", "4a", 0, 0.1853, 0.0742], ["S", "4a", 0, 0.2102, 0.7935], ["S", "4a", 0, 0.4476, 0.3867]], "relaxed_in": "r²SCAN+rVV10", "before_relaxation": {"source": "a calculated one from the Alexandria database", "space_group": "Cmc2_1", "cell": {"a": 4.171, "b": 18.365, "c": 13.036}, "sites": [["Tl", "4a", 0, 0.045, 0], ["Ba", "4a", 0, 0.3638, 0.1325], ["Ba", "4a", 0, 0.3821, 0.7613], ["Y", "4a", 0, 0.288, 0.4279], ["S", "4a", 0, 0.0061, 0.6754], ["S", "4a", 0, 0.1443, 0.4431], ["S", "4a", 0, 0.1867, 0.071], ["S", "4a", 0, 0.2102, 0.7905], ["S", "4a", 0, 0.4462, 0.3851]]}}, "values": {"formation_energy_eV_per_atom": -1.897, "energy_above_hull_meV_per_atom": 0, "cohesive_energy_eV_per_atom": 4.85, "band_gap_eV": 1.11, "gap_is_direct": true, "least_direct_gap_eV": 1.11, "density_g_per_cm3": 5.05, "volume_Å3_per_atom": 26.61, "magnetic_order": "none", "formation_energy_with_spin_orbit_eV_per_atom": -1.894, "band_gap_with_spin_orbit_eV": 1.09, "least_direct_gap_with_spin_orbit_eV": 1.09, "dimensions_of_bonding": 3, "is_polar": true, "nearest_neighbours_Å": {"Tl–S": 2.45, "Y–S": 2.65, "Ba–S": 3.13}, "neighbours": {"Tl": "5 S (4 at 2.45 to 2.81 and 1 at 3.30 Å)", "Ba1": "8 S at 3.17 to 3.58 Å", "Ba2": "8 S at 3.13 to 3.45 Å", "Y": "6 S at 2.65 to 2.92 Å [YS₆ octahedron, uneven bonds, angles 82 to 98°]", "S1": "1 Tl at 2.45 Å and 4 Ba (2 at 3.17 and 2 at 3.22 Å)", "S2": "1 Y at 2.65 Å, 4 Ba (2 at 3.19 and 2 at 3.21 Å) and 1 Tl at 3.30 Å", "S3": "2 Y at 2.80 Å, 1 Tl at 2.81 Å and 3 Ba (1 at 3.28 and 2 at 3.40 Å)", "S4": "2 Y at 2.73 Å (98° apart) and 3 Ba (1 at 3.13 and 2 at 3.18 Å)", "S5": "2 Tl at 2.54 Å (109° apart), 1 Y at 2.92 Å and 2 Ba at 3.45 and 3.58 Å"}, "shortest_distances_of_other_pairs_Å": {"Tl–Y": 3.84}, "lowest_mixture_of_other_formulas": [{"formula": "Tl2Ba2S5", "space_group": "Pbca", "share_of_atoms": 0.5, "formation_energy_eV_per_atom": -1.279, "structure_is_by_analogy": true}, {"formula": "BaY2S4", "space_group": "Pnma", "share_of_atoms": 0.389, "formation_energy_eV_per_atom": -2.511, "structure_is_from": "the Materials Project"}, {"formula": "BaS", "space_group": "Fm-3m", "share_of_atoms": 0.111, "formation_energy_eV_per_atom": -2.448, "structure_is_from": "the Materials Project"}], "energy_above_that_mixture_meV_per_atom": -9}, "notes_on_the_results": {"notes": ["Through its 5 S, Tl shares edges with 6 Ba and 2 Y, and corners with 2 Tl (Tl–S–Tl 109°), 3 Ba and 1 Y. Through its 8 S, Ba1 shares faces with 3 Ba and 1 Y, edges with 2 Tl, 3 Ba and 2 Y, and corners with 3 Tl, 4 Ba and 2 Y. Through its 8 S, Ba2 shares faces with 3 Ba, edges with 4 Tl, 3 Ba and 3 Y, and corners with 4 Ba and 3 Y. Through its 6 S, Y shares a face with 1 Ba, edges with 2 Tl, 5 Ba and 2 Y, and corners with 1 Tl and 5 Ba.", "The formation energy is relative to hcp Tl, bcc Ba, hcp Y (ferromagnetic in r²SCAN+rVV10, unlike the real metal; the moments lower that metal by about 40 meV per Y atom) and orthorhombic S₈.", "The relaxed crystal is itself among the listed phases, one from Alexandria.", "No moments survive from a start with parallel spins.", "The band gap is direct, at Γ."], "on_the_method": {"known_error": "On compounds with a large volume per atom in our tests, it missed measured formation enthalpies by 0.06 eV per atom and volumes by 1.7% on average. Its competing phases and elements may have used any of our builds. Put on one zero, their energies agreed within 0.13 meV per atom in nine of ten, but about one magnetic run in fifty ended in another state."}}, "run_times": {"relaxation_and_ground_state": ["The learned potential PET-MAD, first guess at the structure, which DFT may not use (18 atoms): 17 s on 4 vCPUs (Intel Xeon).", "r²SCAN+rVV10 single point, 2 runs (18 atoms, 20 k-points): 20 s and 31 s (spin-polarised) on 4 vCPUs (Intel Xeon).", "r²SCAN+rVV10 single point (18 atoms, 120 k-points): 17 s on 16 vCPUs (Intel Xeon).", "r²SCAN+rVV10 relaxation (18 atoms, 20 k-points, 10 steps): 13 s on 16 vCPUs (AMD EPYC).", "r²SCAN+rVV10 single point with band energies (18 atoms, 20 k-points, bands at 48 k-points): 9 s on 16 vCPUs (AMD EPYC).", "r²SCAN+rVV10 single point with band energies (18 atoms, 20 k-points, bands at 4 k-points): 20 s on 4 vCPUs (Intel Xeon).", "r²SCAN+rVV10+SOC single point with band energies (18 atoms, 20 k-points, bands at 8 k-points): 11 s on 16 vCPUs (AMD EPYC).", "Together these used 19 vCPU-minutes."]}}